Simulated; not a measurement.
{"material": "SnS on PdSe₂", "family": "stacked monolayers of unlike semiconductors", "design": {"first": "PdSe2", "second": "SnS"}, "what": "The band offsets of one monolayer on another. The barrier for an electron is the second sheet's conduction edge less the first's, and for a hole the first's valence edge less the second's. Where a sheet's two faces are of different elements, the one named last faces the other sheet. A polar sheet's free structure may be given either way up. No sheet's stability was tested. Structures are Cartesian, in Å.", "method": "The programs are VASP 6.6.1 (our patched build r9) and our DFT code, both without spin polarisation. Each free sheet is relaxed in r²SCAN+rVV10 in VASP, within its structure type, after a rough relaxation in PBEsol. Its band edges against the vacuum are from HSE06 in VASP, plus a shift by spin–orbit coupling. Its r²SCAN edges, which are given for comparison, are also VASP's, without the coupling. For PdSe₂, the spin–orbit shift is from r²SCAN in VASP. For SnS, the spin–orbit shift is from r²SCAN in VASP. A slightly strained common cell gives the spacing, the binding and the dipole that joining makes, which is added to the offsets. The stack is relaxed in r²SCAN+rVV10 in VASP, with no dipole correction, and then in our DFT code, with a dipole correction, to forces of 0.03 eV/Å. Its binding and dipole are from single points in r²SCAN+rVV10 in our DFT code, with a dipole correction and without spin–orbit coupling. The common cell stands for a twisted or incommensurate stack, on which the spacing and binding depend. The sheets' mixing of states and screening of each other are left out, as are excitons, and an alloy is one ordered cell. The check against measurements used only VASP, with spin–orbit shifts from r²SCAN, so the steps in our DFT code are untested against measurement.", "check_against_measurements": {"summary": "No barrier for electrons was scored against a measurement in this family. Five between dichalcogenides of Mo, W or Pt were missed by 0.07 eV on average (Baranowski 2017, Li 2021, Catanzaro 2023, Zhao 2024, Zhang 2025). The one that was found for another sheet, from MoS₂ into BN, is converted from two measurements for holes that disagree (Xing 2020, Huberich 2026), and the calculation is 1.3 eV under their mean. The barrier for holes failed its check, mostly through doubtful measurements that it missed by up to 2.8 eV, as from WSe₂ into SnS₂ (Zribi 2019). It was 0.4 to 0.5 eV too small into BN from three dichalcogenides (Ulstrup 2019, Sushko 2020, Magorrian 2022), and 0.4 too large from MoSe₂ into PbI₂ (Xiao 2020). From WS₂ into GaS it is 0.97 eV, against 0.58 for stoichiometric GaS and 0.92 for a sulphur-poor film (Lu 2021). The least change below is a guess from those misses. No binding energy was checked.", "properties": {"barrier for electrons": {"bar": "unchecked", "least_change_taken_as_resolved": "0.6 eV"}}, "failed": {"barrier for holes": "an error in a change of 1.12 eV, against a bar of 0.35 and 1.07 for predicting no change, mostly through three doubtful measurements among nine"}}, "caution": "Some of these results are doubtful; see the notes after them.", "first": {"name": "PdSe2", "formula": "PdSe2", "structure_type": "pentagons, like PdSe₂", "edges_against_the_facing_vacuum_eV": {"r2SCAN": {"valence": -5.602, "conduction": -3.962}, "HSE06": {"valence": -6.01, "conduction": -3.734}, "HSE06_with_spin_orbit_shift": {"valence": -6.001, "conduction": -3.749}}, "edges_in_this_cell's_zone": ["0.42 Å⁻¹ from Γ", "0.58 Å⁻¹ from Γ"], "gap_eV": 2.252, "least_direct_gap_eV": 2.351, "vacuum_rise_from_far_to_facing_side_eV": 0.0, "before_relaxing": {"symbols": ["Pd", "Pd", "Se", "Se", "Se", "Se"], "cell": [[5.7498, 0.0, 0.0], [0.0, 5.8793, 0.0], [0.0, 0.0, 15.3986]], "positions": [[0.0, 0.0, 7.6993], [2.8749, 2.93965, 7.6993], [2.242422, -0.67612, 7.0], [-2.242422, 0.67612, 8.3986], [0.632478, 2.26353, 7.0], [-0.632478, -2.26353, 8.3986]]}, "relaxed": {"symbols": ["Pd", "Pd", "Se", "Se", "Se", "Se"], "cell": [[5.646176, 0.0, 0.0], [0.0, 5.847984, 0.0], [0.0, 0.0, 15.520992]], "positions": [[0.0, 0.0, 7.760496], [2.823088, 2.923992, 7.760496], [2.21653, 5.15414, 7.0], [3.429645, 0.693845, 8.520992], [0.606557, 2.230148, 7.0], [5.039618, 3.617837, 8.520992]]}}, "second": {"name": "SnS", "formula": "SnS", "structure_type": "puckered, like black phosphorus", "edges_against_the_facing_vacuum_eV": {"r2SCAN": {"valence": -4.925, "conduction": -3.03}, "HSE06": {"valence": -5.128, "conduction": -2.912}, "HSE06_with_spin_orbit_shift": {"valence": -5.123, "conduction": -2.997}}, "edges_in_this_cell's_zone": ["0.56 Å⁻¹ from Γ", "0.66 Å⁻¹ from Γ"], "gap_eV": 2.126, "least_direct_gap_eV": 2.324, "vacuum_rise_from_far_to_facing_side_eV": -0.0, "before_relaxing": {"symbols": ["Sn", "S", "Sn", "S"], "cell": [[4.026, 0.0, 0.0], [0.0, 4.4408, 0.0], [0.0, 0.0, 16.5864]], "positions": [[0.0, 0.177632, 9.5864], [2.013, 2.042768, 9.5864], [2.013, 2.398032, 7.0], [0.0, -0.177632, 7.0]]}, "relaxed": {"symbols": ["Sn", "S", "Sn", "S"], "cell": [[3.966142, 0.0, 0.0], [0.0, 4.347258, 0.0], [0.0, 0.0, 16.953471]], "positions": [[0.0, 0.215361, 9.953471], [1.983071, 1.958268, 9.53263], [1.983071, 2.38899, 7.0], [0.0, 4.131897, 7.420841]]}}, "alignment": "type II, with electrons in PdSe₂ and holes in SnS, 1.61 eV apart", "barriers_from_first_into_second_eV": {"electron": 0.516, "hole": -0.643}, "stack": {"principal_strains": [[-0.0021, -0.013], [0.0135, 0.0021]], "spacing_A": 2.992, "rigid_binding_meV_per_A2": 20.26, "rise_of_second_sheet_by_the_dipole_eV": -0.235, "before_relaxing": {"symbols": ["Pd", "Pd", "Se", "Se", "Se", "Se", "Pd", "Pd", "Se", "Se", "Se", "Se", "Pd", "Pd", "Se", "Se", "Se", "Se", "Pd", "Pd", "Se", "Se", "Se", "Se", "Pd", "Pd", "Se", "Se", "Se", "Se", "Pd", "Pd", "Se", "Se", "Se", "Se", "Pd", "Pd", "Se", "Se", "Se", "Se", "Sn", "S", "Sn", "S", "Sn", "S", "Sn", "S", "Sn", "S", "Sn", "S", "Sn", "S", "Sn", "S", "Sn", "S", "Sn", "S", "Sn", "S", "Sn", "S", "Sn", "S", "Sn", "S", "Sn", "S", "Sn", "S", "Sn", "S", "Sn", "S", "Sn", "S", "Sn", "S", "Sn", "S", "Sn", "S", "Sn", "S", "Sn", "S", "Sn", "S", "Sn", "S"], "cell": [[12.828604, 0.0, 0.0], [2.168741, 17.745626, 0.0], [0.0, 0.0, 22.290463]], "positions": [[7.356894, 15.210537, 7.760496], [8.724822, 11.407902, 7.760496], [10.966787, 10.985817, 7.0], [6.482858, 11.829988, 8.520992], [9.071968, 13.699093, 7.0], [8.377676, 9.116712, 8.520992], [12.545047, 12.675447, 7.760496], [1.08437, 8.872813, 7.760496], [3.326335, 8.450728, 7.0], [11.671011, 9.294899, 8.520992], [1.431517, 11.164004, 7.0], [13.565829, 6.581623, 8.520992], [4.904596, 10.140358, 7.760496], [6.272524, 6.337724, 7.760496], [8.514489, 5.915639, 7.0], [4.03056, 6.759809, 8.520992], [6.61967, 8.628914, 7.0], [5.925378, 4.046533, 8.520992], [10.092749, 7.605268, 7.760496], [11.460677, 3.802634, 7.760496], [0.874037, 3.380549, 7.0], [9.218713, 4.22472, 8.520992], [11.807823, 6.093825, 7.0], [11.113531, 1.511444, 8.520992], [2.452298, 5.070179, 7.760496], [3.820226, 1.267545, 7.760496], [6.062191, 0.84546, 7.0], [1.578262, 1.68963, 8.520992], [4.167372, 3.558735, 7.0], [5.641821, 16.721981, 8.520992], [7.640451, 2.535089, 7.760496], [11.177119, 16.478081, 7.760496], [13.419085, 16.055996, 7.0], [8.935156, 16.900167, 8.520992], [9.355525, 1.023646, 7.0], [10.829974, 14.186891, 8.520992], [0.0, 0.0, 7.760496], [3.536668, 13.942992, 7.760496], [5.778633, 13.520907, 7.0], [14.123309, 14.365077, 8.520992], [3.883815, 16.234183, 7.0], [3.189523, 11.651802, 8.520992], [0.38368, 0.372871, 12.336992], [2.870186, 1.332177, 12.757833], [3.017545, 1.73792, 15.290463], [1.723615, 4.062273, 14.869622], [1.870974, 4.468016, 12.336992], [4.35748, 5.427321, 12.757833], [4.50484, 5.833064, 15.290463], [3.210909, 8.157418, 14.869622], [3.358269, 8.56316, 12.336992], [5.844774, 9.522466, 12.757833], [5.992134, 9.928209, 15.290463], [4.698203, 12.252562, 14.869622], [4.845563, 12.658305, 12.336992], [7.332069, 13.61761, 12.757833], [7.479428, 14.023353, 15.290463], [6.185498, 16.347706, 14.869622], [6.332857, 16.753449, 12.336992], [8.819363, 17.712755, 12.757833], [6.797982, 0.372871, 15.290463], [5.504051, 2.697225, 14.869622], [5.651411, 3.102968, 12.336992], [8.137917, 4.062273, 12.757833], [8.285276, 4.468016, 15.290463], [6.991345, 6.792369, 14.869622], [7.138705, 7.198112, 12.336992], [9.625211, 8.157418, 12.757833], [9.772571, 8.56316, 15.290463], [8.47864, 10.887514, 14.869622], [8.626, 11.293257, 12.336992], [11.112505, 12.252562, 12.757833], [11.259865, 12.658305, 15.290463], [9.965934, 14.982658, 14.869622], [10.113294, 15.388401, 12.336992], [12.5998, 16.347706, 12.757833], [12.747159, 16.753449, 15.290463], [9.284488, 1.332177, 14.869622], [9.431847, 1.73792, 12.336992], [11.918353, 2.697225, 12.757833], [12.065713, 3.102968, 15.290463], [10.771782, 5.427321, 14.869622], [10.919142, 5.833064, 12.336992], [13.405648, 6.792369, 12.757833], [13.553007, 7.198112, 15.290463], [12.259076, 9.522466, 14.869622], [12.406436, 9.928209, 12.336992], [2.064338, 10.887514, 12.757833], [2.211697, 11.293257, 15.290463], [13.746371, 13.61761, 14.869622], [13.89373, 14.023353, 12.336992], [3.551632, 14.982658, 12.757833], [3.698992, 15.388401, 15.290463], [15.233665, 17.712755, 14.869622]]}, "relaxed": {"symbols": ["Pd", "Pd", "Se", "Se", "Se", "Se", "Pd", "Pd", "Se", "Se", "Se", "Se", "Pd", "Pd", "Se", "Se", "Se", "Se", "Pd", "Pd", "Se", "Se", "Se", "Se", "Pd", "Pd", "Se", "Se", "Se", "Se", "Pd", "Pd", "Se", "Se", "Se", "Se", "Pd", "Pd", "Se", "Se", "Se", "Se", "Sn", "S", "Sn", "S", "Sn", "S", "Sn", "S", "Sn", "S", "Sn", "S", "Sn", "S", "Sn", "S", "Sn", "S", "Sn", "S", "Sn", "S", "Sn", "S", "Sn", "S", "Sn", "S", "Sn", "S", "Sn", "S", "Sn", "S", "Sn", "S", "Sn", "S", "Sn", "S", "Sn", "S", "Sn", "S", "Sn", "S", "Sn", "S", "Sn", "S", "Sn", "S"], "cell": [[12.828604, 0.0, 0.0], [2.168741, 17.745626, 0.0], [0.0, 0.0, 21.758918]], "positions": [[7.285357, 15.154613, 8.114471], [8.678793, 11.379076, 7.906467], [10.907302, 10.985601, 7.016011], [6.447733, 11.777572, 8.756951], [8.976835, 13.690753, 7.181807], [8.320467, 9.061269, 8.601308], [12.498317, 12.627336, 7.887968], [1.013641, 8.842207, 7.944735], [3.272692, 8.398284, 7.231794], [11.549906, 9.281917, 8.557011], [1.429404, 11.122867, 7.179252], [13.412084, 6.556146, 8.679807], [4.833019, 10.105704, 8.029777], [6.212524, 6.322804, 7.940699], [8.417638, 5.864991, 7.033442], [3.974737, 6.7394, 8.79725], [6.510156, 8.610297, 7.123451], [5.914947, 4.059359, 8.755337], [10.022055, 7.546901, 7.788814], [11.407408, 3.766499, 7.848705], [0.862642, 3.327974, 7.197748], [9.165942, 4.22548, 8.598519], [11.773705, 6.044605, 7.018759], [11.036289, 1.478711, 8.627114], [2.374802, 5.023521, 8.101919], [3.731533, 1.193263, 8.206601], [5.955824, 0.761208, 7.378675], [1.429934, 1.63081, 8.797254], [4.07747, 3.46517, 7.370555], [5.476058, 16.6071, 8.887877], [7.574972, 2.482528, 7.992127], [11.118371, 16.424039, 7.947263], [13.336074, 16.029343, 7.021756], [8.907672, 16.820316, 8.879422], [9.249202, 0.964174, 7.145555], [10.784757, 14.114836, 8.674021], [2.089539, 17.684954, 7.883168], [3.471434, 13.907971, 7.992399], [5.729353, 13.48378, 7.25552], [14.024005, 14.391242, 8.649724], [3.840831, 16.180557, 7.132879], [3.106777, 11.633275, 8.820202], [0.431292, 0.335515, 11.734319], [2.908469, 1.317163, 12.171133], [3.036391, 1.81733, 14.69396], [1.762089, 4.089133, 14.145817], [1.94219, 4.476792, 11.595128], [4.405437, 5.410474, 11.986778], [4.581897, 5.8925, 14.507236], [3.282347, 8.200583, 14.161706], [3.387207, 8.70848, 11.637505], [5.916448, 9.59857, 11.91037], [6.080876, 9.913067, 14.476645], [4.782093, 12.265398, 14.250935], [4.883701, 12.736747, 11.718111], [7.372818, 13.671735, 12.072498], [7.513092, 13.992368, 14.642394], [6.23857, 16.342334, 14.386173], [6.448503, 16.816598, 11.883485], [6.717977, 0.033059, 12.32028], [6.880534, 0.496757, 14.828994], [5.529989, 2.76187, 14.402774], [5.652203, 3.01145, 11.80813], [8.125077, 4.051223, 12.031116], [8.341548, 4.554792, 14.529275], [7.038042, 6.847811, 14.046362], [7.227121, 7.271587, 11.493769], [9.717772, 8.210091, 11.944497], [9.828309, 8.54811, 14.503309], [8.552345, 10.889033, 14.151127], [8.743767, 11.402451, 11.638865], [11.215366, 12.345034, 12.103083], [11.311577, 12.664528, 14.668581], [10.007136, 14.975067, 14.372623], [10.1347, 15.450555, 11.859094], [12.64542, 16.347496, 12.093392], [12.781085, 16.797136, 14.639774], [9.344494, 1.396696, 14.285572], [9.405454, 1.710723, 11.711058], [11.927711, 2.650468, 11.994812], [12.098953, 3.142314, 14.515364], [10.823982, 5.463615, 14.089576], [11.026805, 5.891822, 11.555766], [13.492769, 6.81316, 12.041703], [13.64911, 7.203761, 14.579173], [12.318867, 9.516053, 14.283095], [12.527756, 10.013997, 11.773555], [2.141161, 11.015431, 12.205309], [2.318936, 11.342488, 14.736532], [13.803192, 13.64542, 14.402202], [13.964292, 14.003019, 11.846818], [3.617917, 15.049743, 12.122002], [3.738418, 15.416954, 14.670594], [2.428262, 17.724659, 14.286304]]}}, "notes_on_the_results": {"warnings": ["One barrier is too near zero for this method to settle the type of alignment.", "In this cell PdSe₂ ripples by 0.4 Å from crest to trough, in r²SCAN+rVV10. The spacing is between the faces' mean heights, and the binding is against the sheets held in that shape. The cell compresses that sheet, which probably enlarges the ripple.", "In this cell SnS ripples by 0.4 Å from crest to trough, in r²SCAN+rVV10. The spacing is between the faces' mean heights, and the binding is against the sheets held in that shape."]}, "run_times": ["relaxation in r²SCAN+rVV10, in our DFT code (94 atoms): 150 s on 16 vCPUs (AMD EPYC).", "single point in r²SCAN+rVV10, in our DFT code, 3 runs (42 to 94 atoms): 24 to 63 s each on 16 vCPUs (AMD EPYC, Intel Xeon)."]}